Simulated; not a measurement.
{"formula": "Ta5Cr4Ru", "space_group": "P4/mmm", "property": "magnetic ground state among collinear orders", "method": {"name": "r²SCAN", "program": "dft", "known_error": "On metals of V to Ni other than oxides and halides in our tests, it told rightly whether a magnet has a net moment or is an antiferromagnet in 82 of 96, made strong magnets' net moments 14% too large on average, and gave moments to 13 of 22 that have no magnetic order. Its competing phases and elements may have used any of our builds. Put on one zero, their energies agreed within 0.13 meV per atom in nine of ten, but about one magnetic run in fifty ended in another state."}, "notes": ["The moments are spins alone, and a site's is that within a sphere whose radius is about 0.4 of its atom's shortest bond.", "A label such as Ta2 counts that element's sites, in the structure's order.", "The values with spin–orbit coupling rest on a further run, with no atom moved and the spins started along c. All the others leave it out.", "r²SCAN puts the magnetic metals Cr, Fe and Co too low in energy beside many of their compounds, so one that has been made can seem unstable, most of all where that element is among its competing phases.", "Plain r²SCAN's moments in the antiferromagnetic metals that we tested were about right where the measured ones are large, but 1 to 2 μB too high where those are about 2 μB or less. Plain r²SCAN also gives moments, small or large, to many metals that have no magnetic order."], "caution": "Some of these results are doubtful; see the notes after them.", "values": {"magnetic_order": "antiferromagnetic", "kind_of_order_is_decided_in_this_method": false, "net_moment_μB_per_formula_unit": 0.0, "site_moments_μB": {"Ta2": [0.23, -0.23], "Ta3": [0.09, -0.09], "Cr1": [1.01, -1.01], "Cr2": [0.64, -0.64]}, "with_spin_orbit": {"sizes_of_spin_moments_μB": {"Ta": {"from": 0.0, "to": 0.22}, "Cr": {"from": 0.62, "to": 1.02}}}, "without_it_on_the_same_k_points": {"sizes_of_spin_moments_μB": {"Ta": {"from": 0.0, "to": 0.22}, "Cr": {"from": 0.61, "to": 0.99}}}, "list_of_orders": [{"order": "parallel spins", "energy_meV_per_magnetic_atom": 0}, {"order": "spins opposed in none of the Cr1–Cr1 pairs at 3.10 Å, none of the Cr1–Cr2 pairs at 3.11 Å and all of the Cr2–Cr2 pairs at 6.26 Å", "energy_meV_per_magnetic_atom": 1.5}, {"order": "spins opposed in 1/5 of the Cr1–Cr1 pairs at 3.10 Å, none of the Cr1–Cr2 pairs at 3.11 Å and none of the Cr2–Cr2 pairs at 6.26 Å", "energy_meV_per_magnetic_atom": 4.2}, {"order": "the ground state's order (spins opposed in 1/5 of the Cr1–Cr1 pairs at 3.10 Å, none of the Cr1–Cr2 pairs at 3.11 Å and all of the Cr2–Cr2 pairs at 6.26 Å)", "energy_meV_per_magnetic_atom": 4.6}]}, "structure": {"cell": {"a": 3.095, "c": 15.612}, "sites": [["Ta", "1a", 0, 0, 0], ["Ta", "2g", 0, 0, 0.1998], ["Ta", "2g", 0, 0, 0.3952], ["Cr", "2h", 0.5, 0.5, 0.1002], ["Cr", "2h", 0.5, 0.5, 0.2992], ["Ru", "1d", 0.5, 0.5, 0.5]], "relaxed_in": "r²SCAN", "starting_structure": "a calculated one from the Alexandria database"}, "ground_state": {"method": "r²SCAN", "program": "dft", "energy_above_hull_meV_per_atom": 69}, "notes_on_the_results": {"notes": ["By their coarse meshes of k-points, the list's energies can be several meV off.", "The magnetic order is undecided, since the lowest states are too close to rank with confidence. One of them has a net moment of 2.3 μB per formula unit, and the values are for another. Spins are parallel out to 3.11 Å, and opposed in all of the Cr1–Cr1 pairs at 3.13 Å and in none at 4.38 Å. The spins form (001) layers 3.1 to 6.3 Å apart, two up and two down.", "This is the lowest state found from 34 collinear starts. The list's distances and energies, per Cr, are from rougher runs with fewer k-points, on the structure relaxed from parallel spins. With the two compared states relaxed and with the full k-points, this state lies 0.9 meV per Cr below parallel spins. The list leaves out further states, from +9.1 up."]}}